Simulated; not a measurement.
{"formula": "Cu3ScS3", "space_group": "R-3", "property": "lattice thermal conductivity", "of": {"temperature_K": 600}, "method": {"name": "the phonons' Boltzmann equation with three-phonon, four-phonon and isotope scattering, and wave-like tunnelling between branches, on forces from r²SCAN", "program": "The DFT code, phono3py 4.13 and FourPhonon 1.3, with our own scripts for the force constants", "known_error": "In our tests near 300 K, some in PBEsol, crystals that were too anharmonic for this method or had imaginary modes came out at 0.3 to 4 times the measured value."}, "notes": ["The crystal is taken as perfectly ordered, and any mixing of its elements on one kind of site, as in a solid solution, would usually lower the conductivity, and greatly if their masses differ widely.", "Wavevectors q are in the reciprocal axes of the conventional cell.", "The remaining notes are on the crystal's structure and ground state.", "r²SCAN puts Cu's and Ag's filled d levels too high, so such a compound's gap is typically 0.6 to 1.1 eV too narrow, and can close."], "caution": "Some of these results are doubtful; see the notes after them.", "structure": {"cell": {"a": 6.534, "c": 18.449}, "sites": [["Cu", "18f", 0.0001, 0.335, 0.1239], ["Sc", "6c", 0, 0, 0.3337], ["S", "18f", 0.0014, 0.3388, 0.9204]], "relaxed_in": "r²SCAN", "starting_structure": "a calculated one from the Materials Project"}, "values": {"conductivity_W_per_m_K": null}, "ground_state": {"method": "r²SCAN", "program": "dft", "energy_above_hull_meV_per_atom": 10, "magnetic_order": "none"}, "notes_on_the_results": {"notes": ["The conductivity isn't settled, since in displacements as large as thermal motion's at 600 K the cubic forces are 36.1% of the harmonic ones, and we trust force constants of the lattice at rest only up to 30%. The fitted force constants give no imaginary phonon.", "Its phonons' widths are on average 18.1% of their frequencies, counting none as over 100%, where we trust this perturbation theory only up to 8%. Without four-phonon scattering, whose calculated rates are unsure once they are so high, the mean width would be 9.6%. The solution itself came to 0.73 W/(m K), as a mean over directions. That and the figures below may be far off, and count as no values. In our tests, crystals that were too anharmonic mostly came out at 0.4 to 0.9 times their measured conductivities, but CuI at 4 times. The force constants were fitted to the forces in 100 randomly displaced supercells, with Born charges found by perturbation theory with r²SCAN.", "By direction, the solution came to 0.75 W/(m K) in the plane of a and b, and 0.70 along c.", "The heat capacity is 2.50 MJ/(m³ K). In displacements as large as classical thermal motion's, the cubic forces are 36% of the harmonic ones. The strongest bonds set that figure, which says little of a loosely held atom. Over all the modes, most of which carry little heat, the phonons' widths are on average 18.1% of their frequencies, and would be 9.6% without four-phonon scattering. Four-phonon collisions make 26% of the scattering of those that carry the heat.", "Half of the heat is carried by phonons below 42 cm⁻¹, and nine tenths below 74, in a spectrum that reaches 355 and whose widest gap runs from 198 to 232. Half is carried by free paths of over 7.8 nm, in modes that hold 0.30% of the heat capacity. Half is carried by phonons that are faster than 2.6 km/s, and half by those that live longer than 3.0 ps. These medians follow whichever modes still carry the heat, so more scattering can raise them.", "By frequency, in steps of 25 cm⁻¹ from zero, the shares of the heat are 11, 56, 23, 2, 1, 0, 1, 0, 0 and 1%, with 5% above 250. By branch, counted from the lowest at each wavevector, the first 6 carry 31, 27, 32, 1, 0 and 0%, and the other 36 together 9%.", "These are the 8 modes with the largest shares of the heat on this mesh of 729 wavevectors, each with its number of equivalent wavevectors, its frequency, speed and lifetime, and their joint share: branch 3 at q = (1/9, 0, 0), ×6, 35 cm⁻¹, 5.1 km/s, 6.2 ps, 10.7%; branch 3 at q = (0, 0, 1/3), ×2, 34 cm⁻¹, 5.3 km/s, 8.3 ps, 5.3%; branch 1 at q = (1/9, 0, 0), ×6, 17 cm⁻¹, 2.5 km/s, 9.8 ps, 4.2%; branch 3 at q = (0, 1/9, 1/3), ×6, 46 cm⁻¹, 4.8 km/s, 3.2 ps, 4.1%; branch 3 at q = (1/9, 0, 1/3), ×6, 46 cm⁻¹, 4.7 km/s, 3.1 ps, 3.9%; branch 2 at q = (1/9, 0, 1/3), ×6, 28 cm⁻¹, 3.0 km/s, 6.8 ps, 3.4%; branch 2 at q = (0, 1/9, 1/3), ×6, 28 cm⁻¹, 2.9 km/s, 6.5 ps, 3.2%; branch 2 at q = (1/9, 0, 0), ×6, 21 cm⁻¹, 3.0 km/s, 4.9 ps, 3.0%. The modes nearest Γ also stand for the longer waves that the mesh misses, so their shares, and those of the lowest frequencies, depend on the mesh. The four-phonon rates are sampled at random, so the lifetime and share of a mode that is scattered mostly that way can be far off.", "It would be 29% higher without four-phonon scattering, the same with one isotope of each element, and the same by relaxation times, which treat every collision as resisting the flow. Tunnelling between modes gives 44% of it, or 0.32 W/(m K), which is left out of the shares of the heat above. Our own correction for the longest sound waves, which phono3py's mesh samples poorly, gives 10% of the conductivity. In grains of 100 nm, whose walls scatter every phonon, it is 0.68 W/(m K), or 93% as much. That includes 0.32 W/(m K) of tunnelling, which was calculated again with the walls' scattering added to the modes' widths. Of the heat in those grains, tunnelling aside, half is carried below 46 cm⁻¹ and nine tenths below 89, and the lowest three branches carry 88%. With tunnelling, the conductivity within such a grain is 0.70 W/(m K) along a, 0.70 along b and 0.64 along c. Tunnelling isn't calculated again for the mean values without four-phonon scattering and with one isotope of each element, but is held at 0.32 W/(m K).", "By the fitted force constants, the lowest optical mode at Γ is 80 cm⁻¹, moving the atoms mostly along c, with 91% of its kinetic energy on Cu; and the lowest mode of the waves that double the cell, at q = (1/2, 0, 1/2), is 60 cm⁻¹, with 75% of its kinetic energy on Cu and 16% on S. A mode can be low because its atoms are heavy, so these shares needn't show which atom is held most loosely.", "At 600 K its phonons are strongly damped. Heat then also shifts their frequencies, which is left out, and can change the value by a third or more.", "A separate calculation of its harmonic spectrum, by frozen waves, found no imaginary mode at its own wavevectors."]}, "run_times": {"this_property": ["Drawing of randomly displaced supercells: 2 s on 4 vCPUs (AMD EPYC).", "r²SCAN single point, 102 runs: from 8 s (42 atoms, 12 k-points) to 29 s (70 atoms, 12 k-points) on 16 vCPUs (AMD EPYC), summing to 29 min.", "r²SCAN single point, 2 runs (42 atoms, 9 k-points): 29 s each on 4 vCPUs (AMD EPYC).", "r²SCAN DFPT permittivity and Born charges with their ground state (14 atoms, 100 k-points, further k-points of its own for the field's response): 42 s on 16 vCPUs (AMD EPYC).", "phono3py and FourPhonon, phonon Boltzmann transport with three-phonon scattering and randomly sampled four-phonon processes, after a fit of force constants to given forces (14 atoms, 729 three-phonon q-points): 5.7 min on 16 vCPUs (AMD EPYC).", "Together these used 9.4 vCPU-hours."]}}